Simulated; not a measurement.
{"formula": "MnIrGa", "space_group": "P-62m", "property": "magnetic ground state among collinear orders", "method": {"name": "r²SCAN", "program": "dft", "known_error": "On metals of V to Ni other than oxides and halides in our tests, it told rightly whether a magnet has a net moment or is an antiferromagnet in 82 of 96, made strong magnets' net moments 14% too large on average, and gave moments to 13 of 22 that have no magnetic order. Its competing phases and elements may have used any of our builds. Put on one zero, their energies agreed within 0.13 meV per atom in nine of ten, but about one magnetic run in fifty ended in another state."}, "notes": ["The moments are spins alone, and a site's is that within a sphere whose radius is about 0.4 of its atom's shortest bond.", "A label such as Ir1 counts that element's sites, in the structure's order.", "The values with spin–orbit coupling rest on a further run, with no atom moved and the spins started along c. All the others leave it out.", "Plain r²SCAN's moments in the antiferromagnetic metals that we tested were about right where the measured ones are large, but 1 to 2 μB too high where those are about 2 μB or less. Plain r²SCAN also gives moments, small or large, to many metals that have no magnetic order.", "r²SCAN's large moments on Mn made several metals' volumes over 5% too large in our tests."], "caution": "Some of these results are doubtful; see the notes after them.", "structure": {"cell": {"a": 7.208, "c": 2.904}, "sites": [["Mn", "3f", 0.3819, 0, 0], ["Ir", "1a", 0, 0, 0], ["Ir", "2d", "1/3", "2/3", 0.5], ["Ga", "3g", 0.7107, 0, 0.5]], "relaxed_in": "r²SCAN", "starting_structure": "a calculated one from the Alexandria database"}, "values": {"magnetic_order": "antiferromagnetic", "kind_of_order_is_decided_in_this_method": true, "net_moment_μB_per_formula_unit": 0.0, "site_moments_μB": {"Mn": [3.8, -3.8], "Ir1": [0.05, -0.05]}, "with_spin_orbit": {"sizes_of_spin_moments_μB": {"Mn": 3.79}}, "without_it_on_the_same_k_points": {"sizes_of_spin_moments_μB": {"Mn": 3.8}}, "list_of_orders": [{"order": "the ground state's order (spins opposed in all of the Mn–Mn pairs at 2.94 Å, none at 3.89 Å and none at 4.76 Å)", "energy_meV_per_magnetic_atom": -151}, {"order": "spins opposed in all of the Mn–Mn pairs at 2.94 Å, 1/3 at 3.89 Å and 2/3 at 4.76 Å", "energy_meV_per_magnetic_atom": -100}, {"order": "spins opposed in all of the Mn–Mn pairs at 2.94 Å, 2/3 at 3.89 Å and none at 4.76 Å", "energy_meV_per_magnetic_atom": -49}, {"order": "spins opposed in all of the Mn–Mn pairs at 2.94 Å, 2/3 at 3.89 Å and 2/3 at 4.76 Å", "energy_meV_per_magnetic_atom": -46}, {"order": "parallel spins", "energy_meV_per_magnetic_atom": 0}]}, "ground_state": {"method": "r²SCAN", "program": "dft", "energy_above_hull_meV_per_atom": 0}, "notes_on_the_results": {"notes": ["By their coarse meshes of k-points, the list's energies can be several meV off.", "Spins are opposed in all of the Mn–Mn pairs at 2.90 Å and in none at 3.89 Å. The spins form alternating (001) layers, 2.9 Å apart.", "This is the lowest state found from eight collinear starts. The list's distances and energies, per Mn, are from rougher runs with fewer k-points, on the structure relaxed from parallel spins. With the two compared states relaxed and with the full k-points, this state lies 160 meV per Mn below parallel spins. The list leaves out further states, from −25 up."]}}